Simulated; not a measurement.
{"formula": "Y3ScO6", "space_group": "Cmc2_1", "property": "point defect", "of": {"defect": "interstitial Y"}, "method": {"name": "HSE06 supercell at one k-point, with the atoms held where r²SCAN left them after a search in PBEsol, and corrected for its size", "program": "VASP 6.6.1, with our DFT code for the band gap and the permittivities, and pydefect 0.10.1 for the correction"}, "notes": ["Charges from +3 to +1 were calculated, in a supercell of 80 atoms whose images lie 10.5 Å apart. There, at one mean-value k-point, away from Γ, VASP relaxed seven defect structures with PBEsol, and then, with r²SCAN, the best at each charge that the defect held. A relaxation stops, often at its first step in the second functional, once it is predicted to gain under 4 meV more in the first or 8 meV in the second, and that gain is counted. One that runs out of steps may have up to 50 meV left. The size correction (after Kumagai and Oba) uses a static permittivity of 14.4 to 17.9 by axis.", "Each charge's spin was chosen at a k-point that splits degenerate levels, and in PBEsol unless another came close there, so a higher one may be the true one. Only its likeliest places were calculated, so a lower one may have been missed. Only the nearest neighbours are listed, so longer bonds may be left out.", "The remaining notes are on the crystal's structure and ground state.", "The gap in r²SCAN is typically 20 to 30% too narrow, by our tests."], "caution": "Some of these results are doubtful; see the notes after them.", "structure": {"cell": {"a": 8.909, "b": 10.938, "c": 5.533}, "sites": [["Y", "4a", 0, 0.1028, 0], ["Y", "8b", 0.1998, 0.3874, 0.053], ["Sc", "4a", 0, 0.3388, 0.57], ["O", "4a", 0, 0.2775, 0.2254], ["O", "4a", 0, 0.4825, 0.8346], ["O", "8b", 0.1557, 0.2477, 0.7494], ["O", "8b", 0.1608, 0.0147, 0.2743]], "relaxed_in": "r²SCAN", "starting_structure": "a calculated one from the Alexandria database"}, "values": {"host_band_gap_eV": 5.39, "stable_charges": [3, 2, 1, 0], "further_charges_may_be_stable": true, "transition_levels": [{"charges": "+3/+2", "above_valence_band_eV": 4.01, "below_conduction_band_eV": 1.38}, {"charges": "+2/+1", "above_valence_band_eV": 4.79, "below_conduction_band_eV": 0.6}, {"charges": "+1/0", "above_valence_band_eV": null, "below_conduction_band_eV": null}]}, "ground_state": {"method": "r²SCAN", "program": "our DFT code", "energy_above_hull_meV_per_atom": 66, "magnetic_order": "none"}, "notes_on_the_results": {"notes": ["VASP then ran HSE06 on three of the defect's structures and on the perfect cell, with the atoms held. Those are the states that were stable in r²SCAN or might become so, and the hybrid hasn't tested any other charge. The valence-band top is the perfect cell's highest level, moved by r²SCAN's step from its k-point to the true top, and the gap of 5.4 eV is HSE06's by our DFT code.", "As the Fermi level rises through the gap, the defect's charge goes from +3 to +2, then +1, then 0. (+3/+2) lies 4.01 eV above the valence-band top and 1.38 eV below the conduction-band bottom. (+2/+1) lies 4.79 eV above the valence-band top and 0.60 eV below the conduction-band bottom. (+1/0) isn't settled: at a charge of 0, its electron might trap itself in so polar a crystal, and no distortion that would trap it was calculated. It isn't known whether the defect can turn negative.", "Counting from the valence-band top, the study from r²SCAN's energies, in the same gap, has (+3/+2) at 3.92 eV; (+2/+1) at 4.60 eV; (+1/0) not settled.", "At a charge of +3, it has 7 O at 2.24 to 2.39 Å. At a charge of +2, with one unpaired electron and 66% of the atoms' spin on one Y and one Sc, it has 7 O at 2.25 to 2.45 Å and 1 Sc at 2.63 Å. At a charge of +1, it has 7 O at 2.26 to 2.46 Å and 1 Sc at 2.61 Å.", "HSE06 often makes so wide a gap too narrow, by a few tenths of an eV or, in the widest, by over 2 eV, so levels may lie further from one edge or both than is given, and one just inside the true gap may be missed.", "The remaining notes are on the crystal's structure and ground state.", "The crystal lies 66 meV per atom above another structure of this formula, one built by analogy with a form of Ho₃ScO₆, in space group R-3."], "on_the_method": {"known_error": "This sort of defect wasn't checked systematically, but donors' levels deeper than 0.1 eV were 0.3 eV from measured ones on average, and anion vacancies' 0.5 eV."}}, "run_times": {"this_property": ["Our DFT code, r²SCAN single point (20 atoms, 36 k-points): 12 s on 4 vCPUs (AMD EPYC).", "Our DFT code, HSE06 single point with band energies (20 atoms, 36 k-points, bands at 3 k-points): 87 s on 16 vCPUs (AMD EPYC).", "Our DFT code, r²SCAN single point with band energies (20 atoms, 64 k-points, bands at 4 k-points): 14 s on 4 vCPUs (AMD EPYC).", "Our DFT code, r²SCAN DFPT Γ-point phonons, permittivity and Born charges with their ground state (20 atoms, 36 k-points, further k-points of its own for the field's response): 52 s on 16 vCPUs (AMD EPYC).", "pydefect, finite-size charge corrections, 13 runs: 2 to 3 s each on 4 vCPUs, summing to 31 s.", "Its runs, timed or not, include those on the perfect crystal, and the semilocal search for the defect's structures."]}}